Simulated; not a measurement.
{"formula": "HfP2S6", "space_group": "Fdd2", "property": "lattice thermal conductivity", "of": {"temperature_K": 300}, "method": {"name": "the phonons' Boltzmann equation by relaxation times, with three-phonon and isotope scattering, and wave-like tunnelling between branches, on forces from r²SCAN+rVV10", "program": "The DFT code and phono3py 4.13, with our own scripts for the force constants", "known_error": "In our tests near 300 K, some in PBEsol, crystals that were too anharmonic for this method or had imaginary modes came out at 0.3 to 4 times the measured value."}, "notes": ["The crystal is taken as perfectly ordered, and any mixing of its elements on one kind of site, as in a solid solution, would usually lower the conductivity, and greatly if their masses differ widely.", "An element's sites are numbered in the order in which the structure lists them.", "Wavevectors q are in the reciprocal axes of the conventional cell.", "The values leave out spin–orbit coupling.", "The remaining notes are on the crystal's structure and ground state.", "The gap in r²SCAN+rVV10 is typically 20 to 30% too narrow, by our tests."], "caution": "Some of these results are doubtful; see the notes after them.", "structure": {"cell": {"a": 7.678, "b": 11.352, "c": 21.563}, "sites": [["Hf", "8a", 0, 0, 0], ["P", "16b", 0.1121, 0.0615, 0.1615], ["S", "16b", 0.0137, 0.2226, 0.9858], ["S", "16b", 0.0091, 0.2254, 0.1694], ["S", "16b", 0.012, 0.2726, 0.331]], "relaxed_in": "r²SCAN+rVV10", "starting_structure": "a calculated one from the Materials Project"}, "values": {"conductivity_W_per_m_K": null}, "ground_state": {"method": "r²SCAN+rVV10", "program": "dft", "energy_above_hull_meV_per_atom": 0, "magnetic_order": "none"}, "notes_on_the_results": {"notes": ["The conductivity isn't settled, since the fitted force constants give imaginary phonons, among them one of 7i cm⁻¹ at q = (0, 0, 2/3) (in the Brillouin zone of Fdd2), moving the atoms mostly along a, with 48% of its kinetic energy on S (19% on S1 and 15% on S2), 39% on Hf and 13% on P, which may be the fit's error or a real instability.", "With the imaginary modes simply left out, phono3py gives 2.5 W/(m K) at 300 K, as a mean over directions, with principal values from 1.4 to 3.6. That is by relaxation times and tunnelling, and without four-phonon scattering. It may be far off, and counts as no value. In our test in DFT, five real crystals with modes of up to 110i cm⁻¹ came out at 0.3 to 1.9 times their measured conductivities.", "In its harmonic spectrum, by frozen waves, a mode at Γ or on the zone's boundary is too soft, beside the calculation's noise, to be sure of its frequency or that it's real."]}, "run_times": {"this_property": ["Drawing of randomly displaced supercells: 2 s on 4 vCPUs (AMD EPYC).", "r²SCAN+rVV10 single point, 82 runs: from 11 s (54 atoms, 6 k-points) to 35 s (90 atoms, 6 k-points) on 16 vCPUs (AMD EPYC), summing to 28 min.", "r²SCAN DFPT permittivity and Born charges with their ground state (18 atoms, 32 k-points, further k-points of its own for the field's response): 76 s on 4 vCPUs (Intel Xeon Platinum 8488C).", "phono3py, harmonic phonons, after a fit of force constants to given forces (18 atoms, 420 q-points): 92 s on 16 vCPUs (Intel Xeon).", "phono3py, phonon Boltzmann transport by relaxation times with three-phonon scattering, after a fit of force constants to given forces (18 atoms, 420 q-points): 5.0 min on 16 vCPUs (AMD EPYC).", "Together these used 9.4 vCPU-hours."]}}